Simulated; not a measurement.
{"step": "CH3CH2CH* → CH3CH2C* + H*", "face": "Ru(0001)", "about": "Part of a network of reactions for the thermal atomic layer deposition of Ru on itself. The slab was cut from the crystal at rev-vdW-DF2's lattice (a = 2.711, c = 4.276 Å), and is 6.4 Å thick, with its lowest 50% of atoms held. In rev-vdW-DF2's tests of this slab with Cl, CO and an adatom, a finer k-mesh than the energies' moved an energy of adsorption by up to 0.01 eV (0.5%), a wider cell (where the site was the same) by 0.01 eV (0.6%), and more held layers by 0.07 eV (3.3%), where the percentages are of those energies' mean size.", "method": "Plane-wave PAW DFT in our DFT code. rev-vdW-DF2 made the structures and vibrations, from starts that learned potentials proposed, and r²SCAN+rVV10, optB88-vdW and RPBE are single points on those structures. optB88-vdW is close kin to rev-vdW-DF2, so their agreement shows little, and RPBE has no dispersion, so it binds large fragments too weakly. A star marks what is adsorbed. Each fragment is alone in its cell on a clean face, where a film that grows is crowded and rough. Energies are electronic, with no zero-point energy unless they say so. The slab is Ru64, with its lowest 32 atoms held, in a cell of 1.02 nm² by 25 Å, with a dipole correction. Its k-mesh is 2×2 shifted for structures and 3×3 shifted for energies, which are extrapolated from a Gaussian smearing of 0.2 eV. Each energy had a search for lower electronic states. rev-vdW-DF2's also tested for a magnet, and the other methods have spin only where it found one. Wavenumbers are with the slab held still, so by the reduced mass the stretch of a bond to one of its atoms is too low, by up to about half where that atom is much the lighter. Reactants and products are each at their lowest found, and apart, from runs that aren't among those timed here. Atoms count as bonded within 1.22 times the sum of their covalent radii plus 0.1 Å, and hollows of different stacking aren't told apart.", "search": "The learned potential PET-MAD began 18 scans and 40 guesses with the bonds half made, and refined the lowest, which it also tried at 24 other places. Another learned potential climbed from 32 copies of the lowest tops. DFT tried 3 of the lowest paths, and a lower one may exist. Moves between sites and conformers are taken to be faster than the step. One calculator jumped between all these structures, which is the likely cause of any warning on its trajectory's energy.", "known_errors": ["Against 15 barriers of small molecules on Ru, Rh, Ir and NiAl, derived from measurements (three are those of functionals that match molecular beams, one of them RPBE), the mean absolute error was 0.41 eV (46% of the mean size) in rev-vdW-DF2, 0.50 (55%) in r²SCAN+rVV10, 0.35 (39%) in optB88-vdW and 0.16 (18%) in RPBE. On average rev-vdW-DF2 put the 7 from the gas 0.56 eV (77%) too low, the 5 splittings on the surface 0.29 eV (31%) too low and the 3 recombinations 0.28 eV (22%) too high. In rev-vdW-DF2, 29 differences between them of over 0.2 eV (0.87 on average) were 58% off, and 86% had the right sign. So rev-vdW-DF2 missed our pass mark (0.2 eV and 25%, with differences under 50% off and 85% right in sign). RPBE met it. Trends between faces are barely tested. No measured case had a halogen, a precursor or a large ligand, or was on Mo or a silicide.", "A random 162 steps were searched again on PET-MAD alone, about three times as hard and from another seed. In rev-vdW-DF2 its top was over 0.1 eV lower (about 14% of a typical barrier) in 24, and that much higher in 11. Only 10 of the lower ones were converged saddles that lead to the products, and those were at most 0.5 eV lower.", "As a test of the program alone, VASP made r²SCAN+rVV10 single points on the same structures for 1099 steps of smaller fragments without spin. Its barriers differed from our DFT code's by a mean 0.004 eV (0.6% of their mean size), and by at most 0.03."], "outcome": "The top is a saddle that was converged on DFT's forces, with a negative curvature along its mode. DFT relaxations from its two sides gave the structures before and after it. Those could stop at 0.05 eV/Å, so either may be a shelf and no true minimum.", "top_above_the_reactants_eV": {"rev-vdW-DF2": 0.01, "r²SCAN+rVV10": 0.01, "optB88-vdW": 0.03, "RPBE": 0.03, "range": "0.02 eV, of values near zero (0.02 eV without RPBE)"}, "reaction_energy_eV": {"rev-vdW-DF2": -0.72, "r²SCAN+rVV10": -0.78, "optB88-vdW": -0.71, "RPBE": -0.66, "range": "0.12 eV, 17% of their mean size (0.07 eV without RPBE)", "signs": "agree"}, "rates": {"about": "By transition-state theory, at kT/h over the highest in free energy of the top and the two sides, with no tunnelling, diffusion or count of equivalent paths. Where two fragments meet, a constant is per site, and is to be multiplied by both coverages. The adsorbate's atoms vibrate harmonically on a rigid slab, with imaginary modes and those under 50 cm⁻¹ raised to that, which understates the entropy of what is loosely bound.", "°C": [200, 300, 400], "forward": {"rev-vdW-DF2_zero_point_change_to_the_top_eV": -0.06, "rev-vdW-DF2_prefactor_over_the_top_at_300_°C_per_s": "6.0e+12", "log10_rate_constant_per_s": {"rev-vdW-DF2": [13.0, 13.1, 13.1], "r²SCAN+rVV10": [13.0, 13.1, 13.1], "optB88-vdW": [13.0, 13.1, 13.1], "RPBE": [13.0, 13.1, 13.1], "range": [0.0, 0.0, 0.0], "range_without_RPBE": [0.0, 0.0, 0.0]}}, "backward": {"rev-vdW-DF2_zero_point_change_to_the_top_eV": 0.0, "rev-vdW-DF2_prefactor_over_the_top_at_300_°C_per_s": "8.8e+12", "log10_rate_constant_per_s": {"rev-vdW-DF2": [4.8, 6.4, 7.4], "r²SCAN+rVV10": [4.1, 5.8, 7.0], "optB88-vdW": [4.9, 6.4, 7.5], "RPBE": [5.5, 6.9, 7.8], "range": [1.4, 1.1, 0.8], "range_without_RPBE": [0.8, 0.6, 0.5]}}}, "in_rev-vdW-DF2": {"apart": {"CH3CH2CH*": "C to 3 Ru; H to 1 Ru", "CH3CH2C*": "C to 3 Ru", "H*": "H to 3 Ru"}, "along_the_path": {"before": {"eV_against_the_top_on_the_structures_mesh": -0.02, "parting_C1–H2_Å": 1.26, "bonded": "C to 3 Ru; H to 1 Ru"}, "top": {"eV_against_the_top_on_the_structures_mesh": 0.0, "parting_C1–H2_Å": 1.44, "bonded": "C to 3 Ru; H to 1 Ru"}, "after": {"eV_against_the_top_on_the_structures_mesh": -0.73, "parting_C1–H2_Å": 3.15, "bonded": "C to 3 Ru; H to 3 Ru"}}, "at_the_top": {"bonds_to_the_slab_Å": {"C1–Ru(s)": [2.06, 2.07, 2.1], "H2–Ru(s)": [1.67]}, "own_bonds_Å": {"C1–C3": 1.52, "C3–H4": 1.11, "C3–H5": 1.1, "C3–C6": 1.53, "C6–H7": 1.1, "C6–H8": 1.1, "C6–H9": 1.1}, "bader_charge_e": -0.39, "bader_charges_e": {"C1": -0.47, "H2": -0.04, "C3": 0.06, "H4": 0.01, "H5": 0.01, "C6": 0.02, "H7": -0.0, "H8": 0.0, "H9": 0.0}, "work_function_eV": {"clean": 5.3, "with_it": 4.82}, "d_band_centre_of_the_bonded_atoms_when_clean_eV": -1.46, "largest_move_of_a_slab_atom_Å": 0.1, "wavenumbers_cm-1": "477i 49 85 170 230 246 361 384 496 584 768 900 1016 1035 1047 1225 1259 1353 1406 1435 1441 1926 2907 2936 2954 3002 3016", "structure_Å": "C1 0.00 0.00 1.38; H2 -0.01 1.40 1.70; C3 0.00 -0.39 2.85; H4 -0.91 0.03 3.33; H5 -0.08 -1.48 2.92; C6 1.25 0.09 3.61; H7 1.36 1.18 3.54; H8 1.18 -0.18 4.67; H9 2.15 -0.37 3.19; Ru(s) -1.41 -0.77 0.08; Ru(s) 1.41 -0.76 0.07; Ru(s) 0.00 1.62 0.04"}}, "run_times": ["a search for a fragment's poses with the learned potential PET-MAD (73 atoms): 250 s on 16 vCPUs (AMD EPYC).", "a search for a step's saddles with the learned potential PET-MAD (73 atoms): 785 s on 16 vCPUs (AMD EPYC).", "rev-vdW-DF2 search for a saddle and its ends in our DFT code, with the learned potential PET-MAD choosing the steps (73 atoms): 657 s on 16 vCPUs (AMD EPYC).", "rev-vdW-DF2 relaxation of a slab in our DFT code (64 atoms): 29 s on 16 vCPUs (AMD EPYC).", "rev-vdW-DF2 single point on a slab in our DFT code, with a search for lower electronic states, 3 runs (64 to 73 atoms): 18 to 319 s each on 16 vCPUs (AMD EPYC).", "r²SCAN+rVV10 single point on a slab in our DFT code, with a search for lower electronic states, 2 runs (64 to 73 atoms): 115 to 144 s each on 16 vCPUs (AMD EPYC).", "optB88-vdW single point on a slab in our DFT code, with a search for lower electronic states, 2 runs (64 to 73 atoms): 35 to 51 s each on 16 vCPUs (AMD EPYC).", "RPBE single point on a slab in our DFT code, with a search for lower electronic states, 2 runs (64 to 73 atoms): 31 to 57 s each on 16 vCPUs (AMD EPYC).", "searches for saddles and their ends with a learned potential, and not DFT (73 atoms): 22 s on one shared H100.", "rev-vdW-DF2 force constants of an adsorbate by finite differences in our DFT code, 2 runs (73 atoms): 302 to 383 s each on 16 vCPUs (AMD EPYC)."]}